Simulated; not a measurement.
{"formula": "K3Nd(PO4)2", "space_group": "P2_1/m", "property": "relaxed structure and formation energy", "method": {"name": "r²SCAN", "program": "our DFT code", "known_error": "On compounds of trivalent lanthanides with 4f in the core in our tests, it missed measured volumes by 1.5% and five formation enthalpies by 0.1 eV per atom on average. Its competing phases and elements may have used any of our builds. Put on one zero, their energies agreed within 0.13 meV per atom in nine of ten, but about one magnetic run in fifty ended in another state."}, "notes": ["A learned potential took the relaxation's first steps, and DFT finished it. No distortion of lower symmetry was looked for, except any that an order of spins or orbitals brings, so the crystal may be unstable against one.", "The hull is built from a list of measured and predicted phases of these elements, in the same method. Most of those were relaxed by a learned potential and then loosely by DFT, which in a few left the potential's cell as it was.", "A label such as K1 counts that element's sites, in the structure's order.", "The formation energy is relative to bcc K, double hcp Nd, black P (measured enthalpies usually start from red P or else from white P, which lies higher) and O₂ molecules.", "Our list of phases has no other structure of this formula, so none was compared.", "Nd is calculated as trivalent, with its 4f electrons held in the core, so their moment and levels are left out. Its PAW file is pslibrary's, regenerated with an added f projector that was set by agreement with VASP.", "Holding 4f in the core leaves false steps in formation energy from one lanthanide to the next. In our tests against measurement, and relative to La₂O₃, the sesquioxides in plain r²SCAN are bound too weakly by 0.4 eV for each Pr, 0.25 for Nd and 0.1 for Sm, and too strongly by up to 0.1 for Tb to Er and 0.2 for Tm. Gd's and Lu's, with 4f in the valence, are 0.15 and 0.2 too weak on that scale. The steps are smaller in alloys. The energy above the hull mostly cancels these steps. A frozen 4f shell overstates the lanthanides' contraction. In our r²SCAN tests against measured cells, insulators' volumes were typically 2% too large with Pr or Nd and 1 to 2% too small with Dy to Tm, against 0.5% too large with Y, La or Lu.", "The gap in r²SCAN is usually too narrow, but the 4f levels that are left out, above all Pr's and Tb's, can really lie inside a wide gap, and make the real one narrower still."], "structure": {"cell": {"a": 7.439, "b": 5.649, "c": 9.551, "beta": 90.77}, "sites": [["K", "2e", 0.008, 0.25, 0.1898], ["K", "2e", 0.3001, 0.25, 0.9173], ["K", "2e", 0.863, 0.25, 0.5942], ["Nd", "2e", 0.5069, 0.25, 0.2926], ["P", "2e", 0.3033, 0.25, 0.5745], ["P", "2e", 0.7359, 0.25, 0.9141], ["O", "2e", 0.2166, 0.25, 0.4261], ["O", "2e", 0.509, 0.25, 0.5547], ["O", "2e", 0.6789, 0.25, 0.0693], ["O", "2e", 0.9398, 0.25, 0.9002], ["O", "4f", 0.2459, 0.0266, 0.6555], ["O", "4f", 0.3434, 0.5274, 0.159]], "relaxed_in": "r²SCAN", "before_relaxation": {"source": "a calculated one from the Materials Project", "space_group": "P2_1/m", "cell": {"a": 7.579, "b": 5.744, "c": 9.643, "beta": 91.02}, "sites": [["K", "2e", 0.005, 0.25, 0.1905], ["K", "2e", 0.2964, 0.25, 0.9165], ["K", "2e", 0.8587, 0.25, 0.5913], ["Nd", "2e", 0.505, 0.25, 0.2905], ["P", "2e", 0.3077, 0.25, 0.5731], ["P", "2e", 0.7333, 0.25, 0.9133], ["O", "2e", 0.2165, 0.25, 0.4262], ["O", "2e", 0.5099, 0.25, 0.5484], ["O", "2e", 0.6781, 0.25, 0.0685], ["O", "2e", 0.9353, 0.25, 0.8995], ["O", "4f", 0.254, 0.0285, 0.6558], ["O", "4f", 0.3453, 0.5286, 0.1598]]}}, "values": {"formation_energy_eV_per_atom": -2.809, "energy_above_hull_meV_per_atom": 0, "band_gap_eV": 5.63, "gap_is_direct": false, "least_direct_gap_eV": 5.67, "density_g_per_cm3": 3.74, "volume_Å3_per_atom": 14.33, "magnetic_order_without_4f_moments": "none", "dimensions_of_bonding": 3, "is_polar": false, "nearest_neighbours_Å": {"P–O": 1.52, "Nd–O": 2.35, "K–O": 2.66}, "neighbours": {"K1": "9 O at 2.69 to 2.98 Å", "K2": "10 O at 2.68 to 3.15 Å [3 more O at 3.78 to 3.81 Å]", "K3": "11 O at 2.66 to 3.16 Å", "Nd": "7 O at 2.35 to 2.52 Å [2 more O at 3.18 Å]", "P1 and P2": "4 O at 1.52 to 1.55 Å", "O1, O3, O5 and O6": "1 P at 1.54 to 1.55 Å, 1 Nd at 2.35 to 2.52 Å and 4 K at 2.69 to 3.16 Å", "O2": "1 P at 1.54 Å, 1 Nd at 2.50 Å and 1 K at 2.66 Å", "O4": "1 P at 1.52 Å and 5 K at 2.68 to 2.98 Å"}, "shortest_distances_of_other_pairs_Å": {"K–P": 3.21, "K–K": 3.41, "K–Nd": 3.76}, "lowest_mixture_of_other_formulas": [{"formula": "K3PO4", "space_group": "Pnma", "share_of_atoms": 0.571, "formation_energy_eV_per_atom": -2.393, "structure_is_from": "the Materials Project"}, {"formula": "NdPO4", "space_group": "P2_1/c", "share_of_atoms": 0.429, "formation_energy_eV_per_atom": -3.257, "structure_is_from": "the Materials Project"}], "energy_above_that_mixture_meV_per_atom": -46}, "measured": ["Measured: density 3.75 g/cm³ (monoclinic, from lattice constants)."], "notes_on_the_results": {"notes": ["Through its 7 O, Nd shares an edge with 1 P, and corners with 5 P. Through its 4 O, P1 shares an edge with 1 Nd, and corners with 2 Nd. Through its 4 O, P2 shares corners with 3 Nd. That count leaves out K.", "The relaxed crystal is itself among the listed phases, one from the Materials Project, and the Materials Project or the COD lists a sample in its space group.", "No moments survive from a start with parallel spins.", "The band gap is indirect, from a point near k = (0, 0.43, 0.5) to Γ. The least direct gap lies at Γ. Here k is in the reciprocal axes of the conventional cell."]}, "run_times": {"relaxation_and_ground_state": ["The learned potential PET-OMat, first guess at the structure, which DFT may not use (28 atoms): 11 s on 4 vCPUs (AMD EPYC).", "Our DFT code, r²SCAN single point, 2 runs (28 atoms): 10 s (24 k-points, spin-polarised) and 15 s (96 k-points) on 16 vCPUs (AMD EPYC).", "Our DFT code, r²SCAN relaxation (28 atoms, 24 k-points, 6 steps): 12 s on 16 vCPUs (AMD EPYC).", "Our DFT code, r²SCAN single point with band energies, 2 runs (28 atoms, 24 k-points): 11 s (bands at 31 k-points) and 17 s (bands at 73 k-points) on 16 vCPUs (AMD EPYC).", "Our DFT code, r²SCAN single point with band energies (28 atoms, 24 k-points, bands at 9 k-points): 12 s on 4 vCPUs (AMD EPYC).", "Together these used 19 vCPU-minutes."]}}